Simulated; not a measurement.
{"formula": "RhF6", "space_group": "Pnma", "property": "orbital make-up of the electronic states", "method": {"name": "r²SCAN+rVV10, with Löwdin's projections of the states", "program": "our DFT code", "known_error": "In our tests on 61 crystals, our DFT code and VASP agreed within 0.05 eV on a centre and 1 point on a share nine times in ten, but another choice of orbitals often changes a share by 10 to 60% of itself, and typically moves a centre by 0.1 eV, or by 0.3 for an early metal's d and 0.7 for a metal's p."}, "notes": ["Our DFT code projects the states on free atoms' orbitals, made orthogonal by Löwdin's method, and our own script averages over energy, so counts and shares are approximate.", "A shell's centre is the mean energy of the middle 80% of its filled states, over all its element's atoms, and its marks are the means around their 10% and 90% points. Its count includes its share of the bonds, so a formally empty shell has one too.", "What a shell has below the lowest energy that is counted, as in the 2s bands of N, O and F, is left out, so its count can be short.", "Energies are from the valence-band top, and states are counted down to −12 eV. A shell may have gaps between its marks, so its centre is a mean and needn't be a level. Weight in a distant band can pull a mark far out, and the centre too.", "The shares of the highest filled and the lowest empty state are means over any states that are degenerate with them. Those within 0.3 eV can differ, since a flatter band nearby can outweigh that state.", "The rest of the states lies in shells that aren't named, such as most elements' outer s, or in no orbital, as between the atoms. Most metals' empty p shells aren't projected on, so their neighbours' counts and shares take in part of that weight.", "The remaining notes are on the crystal's structure and ground state.", "Without a U, the gap in r²SCAN+rVV10 of a compound with moments on an open d shell can be several times too narrow.", "r²SCAN+rVV10 can choose the wrong magnetic order, or give one to a crystal that really has none."], "caution": "The crystal's structure or ground state is in some doubt; see the notes after the results.", "structure": {"cell": {"a": 9.039, "b": 8.3, "c": 4.796}, "sites": [["Rh", "4c", 0.1267, 0.25, 0.0887], ["F", "4c", 0.0073, 0.25, 0.7807], ["F", "4c", 0.2452, 0.25, 0.3984], ["F", "8d", 0.011, 0.0942, 0.2479], ["F", "8d", 0.2427, 0.0944, 0.9306]], "relaxed_in": "r²SCAN+rVV10", "starting_structure": "a calculated one from the Materials Cloud three-dimensional crystals database, as copied in the data set Massive Atomic Diversity"}, "values": {"filled_shells": {"Rh 4d": {"electrons_per_atom": 6.1, "centre_eV": -4.83, "lower_mark_eV": -6.2, "upper_mark_eV": -0.3}, "F 2p": {"electrons_per_atom": 5.3, "centre_eV": -2.11, "lower_mark_eV": -5.0, "upper_mark_eV": -0.6}}, "shares_within_0.3_eV_of_the_valence_band_top_percent": {"F 2p": 68, "Rh 4d": 30, "the rest": 1}, "shares_within_0.3_eV_of_the_conduction_band_bottom_percent": {"F 2p": 51, "Rh 4d": 48, "the rest": 1}, "shares_of_the_highest_filled_state_percent": {"F 2p": 69, "Rh 4d": 30, "the rest": 1}, "shares_of_the_lowest_empty_state_percent": {"Rh 4d": 49, "F 2p": 49, "the rest": 2}}, "ground_state": {"method": "r²SCAN+rVV10", "program": "our DFT code", "energy_above_hull_meV_per_atom": 0, "magnetic_order": "antiferromagnetic"}, "notes_on_the_results": {"notes": ["The remaining notes are on the crystal's structure and ground state.", "An estimate puts this formula's other structure higher. It rests on a stored DFT result in our DFT code's r²SCAN, shifted by a fit to the scale of our DFT code's r²SCAN+rVV10. Only the shift depends on a structure that a learned potential relaxed.", "The ground state leaves out spin–orbit coupling, which is strong on Rh, and can change or remove the moments, and with them the order and any gap."]}, "run_times": {"this_property": ["Our DFT code, r²SCAN+rVV10 single point with density of states (56 atoms, 3×3×3 k-mesh, 294-point k-mesh for the density of states, spin-polarised): 4.8 min on 16 vCPUs (Intel Xeon)."]}}